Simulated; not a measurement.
{"formula": "PdHg", "space_group": "P4/mmm", "property": "plasma frequency and Fermi velocity", "method": {"name": "r²SCAN", "program": "The DFT code and BoltzTraP2 26.3.1", "known_error": "In our tests on 28 metals, its plasma frequencies missed the measured ones by 13% in the median and were mostly too high, most of all in the magnets Fe and FeSn, at 1.7 and 2.6 times the measured."}, "notes": ["BoltzTraP2 interpolated the bands from 468 irreducible k-points. The sums over the Fermi surface are at 300 K, without spin–orbit coupling. The plasma frequency is Drude's, unscreened. All electrons are taken to have one mean free path λ, which isn't calculated. Correlations that make electrons heavier are left out."], "values": {"plasma_frequency_eV": 6.69, "rms_fermi_velocity_1e5_m_per_s": 11.1, "resistivity_times_mean_free_path_1e-16_ohm_m2": 12.6, "lowest_plasma_frequency_eV": 5.94, "highest_plasma_frequency_eV": 7.97, "resistivity_times_mean_free_path_along_best_axis_1e-16_ohm_m2": 9.48, "resistivity_times_mean_free_path_along_worst_axis_1e-16_ohm_m2": 15.0}, "structure": {"cell": {"a": 3.049, "c": 3.763}, "sites": [["Pd", "1a", 0, 0, 0], ["Hg", "1d", 0.5, 0.5, 0.5]], "relaxed_in": "r²SCAN", "starting_structure": "a measured one from the Crystallography Open Database"}, "ground_state": {"method": "r²SCAN", "program": "dft", "energy_above_hull_meV_per_atom": 0, "magnetic_order": "none"}, "notes_on_the_results": {"notes": ["The plasma frequency is 5.94 eV in the ab plane and 7.97 along c, with a root mean square of 6.69.", "The resistivity times λ is 15.0 × 10⁻¹⁶ Ω m² in the ab plane and 9.48 along c, with a harmonic mean of 12.6."]}, "run_times": {"this_property": ["r²SCAN single point with band energies, 3 runs (2 atoms, 1,134 k-points): from 5 s (bands at 189 k-points) to 6 s (bands at 320 k-points) on 4 vCPUs (AMD EPYC), summing to 16 s.", "BoltzTraP2, band interpolation and Boltzmann transport, 2 runs (2 atoms, 2 bands): 6 s (189 irreducible k-points) and 8 s (468 irreducible k-points) on 4 vCPUs (AMD EPYC).", "Together these used 2.0 vCPU-minutes."]}}